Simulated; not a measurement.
{"formula": "FeSi4P4", "space_group": "P1", "property": "phonon spectrum", "method": {"name": "harmonic phonons by finite displacements in r²SCAN", "program": "The DFT code for the forces and phonopy 4.13 for the dynamical matrices, with our own scripts for the force constants, their interpolation and the sums", "known_error": "In our tests of r²SCAN on insulators without moments, the highest optical frequency at Γ, without any longitudinal shift, was typically 1.3% from the measured one (91 crystals) and the entropy at 298 K 1.2% (62), with nine in ten within about 6 and 4%, but one soft polar mode was 30% too low. Those tests had phonopy's usual interpolation, and not this one, which hasn't been tested against measurement. It's least sure for the softest sound waves, which it can make too stiff or too soft, and so for the displacements, above all in layers, chains or molecules."}, "notes": ["The force constants are from frozen waves at 12 distinct wavevectors, on a superlattice that is at least 11 Å across.", "The LO–TO splitting is from Born charges and ε∞ found by perturbation theory with r²SCAN.", "The optical frequencies at Γ are without the shift of the longitudinal modes.", "The sums over the modes are given whether or not the crystal survives to each temperature, and leave out anharmonicity and thermal expansion.", "An instability between the calculated wavevectors could be missed, as could a weak one to a uniform strain.", "The Debye temperature is that of a Debye spectrum with the same mean frequency, and can lie far from the usual one, which rests on the sound waves.", "Wavevectors q are in the reciprocal axes of the conventional cell.", "The remaining notes are on the crystal's structure and ground state.", "The gap in r²SCAN is typically 20 to 30% too narrow, by our tests."], "structure": {"cell": {"a": 4.873, "b": 5.545, "c": 6.06, "alpha": 85.34, "beta": 68.37, "gamma": 70.39}, "sites": [["Fe", "1a", 0, 0, 0], ["Si", "1a", 0.2385, 0.3382, 0.431], ["Si", "1a", 0.3458, 0.5999, 0.8853], ["Si", "1a", 0.681, 0.7771, 0.2165], ["Si", "1a", 0.8473, 0.9715, 0.6973], ["P", "1a", 0.1568, 0.0112, 0.3092], ["P", "1a", 0.3296, 0.2194, 0.7686], ["P", "1a", 0.6341, 0.3998, 0.1177], ["P", "1a", 0.7637, 0.6423, 0.5646]], "relaxed_in": "r²SCAN", "starting_structure": "a calculated one from the Materials Project"}, "values": {"has_imaginary_modes": false, "highest_frequency_cm-1": 530, "optical_frequencies_at_gamma_cm-1": [211, 227, 229, 233, 247, 255, 264, 278, 312, 321, 339, 356, 388, 402, 408, 417, 427, 435, 444, 458, 476, 495, 514, 524], "highest_longitudinal_frequency_at_gamma_cm-1": 530, "frequencies_at_zone_boundary_cm-1": {"q = (0, 0, 1/2)": [133, 143, 151, 161, 197, 213, 220, 223, 252, 274, 282, 288, 325, 333, 371, 388, 410, 417, 422, 431, 442, 454, 466, 475, 492, 513, 526], "q = (0, 1/2, 0)": [137, 152, 154, 177, 193, 201, 224, 241, 260, 263, 274, 292, 321, 335, 376, 389, 403, 411, 421, 425, 444, 453, 463, 476, 500, 512, 524], "q = (1/2, 1/2, 0)": [143, 156, 159, 182, 193, 205, 212, 221, 260, 263, 270, 312, 315, 340, 373, 377, 415, 420, 427, 436, 441, 450, 470, 482, 493, 509, 518], "q = (1/2, 1/2, 1/2)": [148, 153, 164, 185, 186, 203, 219, 233, 256, 266, 274, 310, 324, 327, 368, 380, 416, 421, 430, 435, 445, 454, 456, 477, 493, 514, 516], "q = (1/2, 0, 0)": [153, 159, 162, 171, 188, 198, 205, 246, 253, 270, 274, 286, 324, 338, 347, 394, 421, 423, 430, 437, 438, 446, 456, 483, 490, 512, 525], "q = (1/2, 0, 1/2)": [156, 169, 174, 186, 194, 203, 212, 232, 245, 268, 276, 292, 309, 329, 372, 379, 407, 421, 424, 442, 445, 452, 458, 476, 495, 512, 521], "q = (0, 1/2, 1/2)": [170, 176, 178, 182, 195, 202, 222, 228, 242, 270, 274, 288, 302, 341, 354, 396, 410, 418, 424, 439, 445, 450, 457, 478, 494, 512, 520]}, "dispersion_cm-1": {"(ζ, 0, 0)": {"ζ = 0": [0, 0, 0, 212, 227, 230, 233, 247, 255, 264, 279, 315, 329, 348, 356, 391, 403, 411, 418, 429, 436, 446, 459, 477, 502, 517, 525], "ζ = 1/4": [94, 109, 155, 188, 194, 211, 220, 229, 258, 263, 278, 317, 327, 339, 359, 390, 412, 418, 421, 431, 441, 445, 458, 477, 497, 515, 524], "ζ = 1/2": [153, 159, 162, 171, 188, 198, 205, 246, 253, 270, 274, 286, 324, 338, 347, 394, 421, 423, 430, 437, 438, 446, 456, 483, 490, 512, 525]}, "(0, ζ, 0)": {"ζ = 0": [0, 0, 0, 212, 227, 230, 234, 247, 255, 264, 278, 313, 326, 342, 357, 390, 403, 408, 418, 427, 435, 444, 462, 480, 499, 515, 527], "ζ = 1/4*": [79, 90, 132, 195, 205, 211, 227, 243, 258, 268, 279, 309, 323, 338, 367, 391, 402, 410, 422, 428, 436, 447, 463, 477, 499, 513, 526], "ζ = 1/2": [137, 152, 154, 177, 193, 201, 224, 241, 260, 263, 274, 292, 321, 335, 376, 389, 403, 411, 421, 425, 444, 453, 463, 476, 500, 512, 524]}, "(0, 0, ζ)": {"ζ = 0": [0, 0, 0, 212, 227, 229, 234, 247, 255, 264, 278, 313, 331, 342, 356, 389, 402, 410, 417, 430, 435, 450, 464, 476, 495, 515, 529], "ζ = 1/4*": [75, 86, 121, 189, 202, 212, 227, 243, 262, 270, 286, 308, 322, 334, 363, 390, 407, 416, 420, 430, 437, 454, 463, 475, 493, 514, 527], "ζ = 1/2": [133, 143, 151, 161, 197, 213, 220, 223, 252, 274, 282, 288, 325, 333, 371, 388, 410, 417, 422, 431, 442, 454, 466, 475, 492, 513, 526]}}, "density_of_states": {"bin_width_cm-1": 40, "percent_of_modes": [0, 0, 1, 5, 11, 11, 10, 6, 8, 6, 16, 13, 9, 3]}, "mean_frequency_cm-1": 334, "mean_frequency_by_element_cm-1": {"Fe": 282, "Si": 344, "P": 337}, "debye_temperature_of_the_mean_frequency_K": 641, "widest_gap_cm-1": 0, "zero_point_energy_meV_per_atom": 62.1, "vibrational_free_energy_meV_per_atom": {"50 K": 62, "100 K": 61, "200 K": 54, "298 K": 40, "600 K": -42, "1000 K": -207}, "vibrational_entropy_J_per_K_mol_atoms": {"50 K": 0.4, "100 K": 2.9, "200 K": 10.7, "298 K": 17.8, "600 K": 33.2, "1000 K": 45.5}, "isochoric_heat_capacity_J_per_K_mol_atoms": {"50 K": 1.4, "100 K": 6.7, "200 K": 15.7, "298 K": 19.9, "600 K": 23.5, "1000 K": 24.4}, "isochoric_specific_heat_at_298_K_J_per_g_K": 0.613, "mean_on_site_force_constant_N_per_m": {"Fe": 287, "Si": 222, "P": 235}, "rms_displacement_along_one_axis_at_298_K_Å": {"Fe": 0.054, "Si": 0.067, "P": 0.064}, "rms_displacement_along_one_axis_at_0_K_Å": {"Fe": 0.035, "Si": 0.046, "P": 0.044}, "rms_displacement_by_axis_at_298_K_Å": {"Fe": {"a": 0.053, "b": 0.055, "c": 0.053}, "Si": {"a": 0.067, "b": 0.066, "c": 0.067}, "P": {"a": 0.064, "b": 0.064, "c": 0.064}}}, "ground_state": {"method": "r²SCAN", "program": "dft", "energy_above_hull_meV_per_atom": 0, "magnetic_order": "none"}, "notes_on_the_results": {"notes": ["For the interpolation, each force constant, apart from the dipoles' part, which is summed by Ewald's method, is shared among its pair's periodic images, with weights that fall as the seventh power of their distance, and the shares are then adjusted to meet Born and Huang's conditions of rotational invariance and zero stress. That leaves the modes at the superlattice's own wavevectors as they were calculated.", "The zone's boundary is listed only where a wave doubles the cell. The softest mode there has 35% of its kinetic energy on P, 34% on Si and 31% on Fe.", "The spectrum has no gap wider than 6 cm⁻¹.", "The dispersion's lines are in the reciprocal axes of the conventional cell, and run from Γ up to the wave that doubles the primitive cell. A point with * is interpolated, which is least sure for the lowest branches, and can make a real mode imaginary, or an imaginary one real. At ζ = 0 the longitudinal modes have their shift for that direction."]}, "run_times": {"this_property": ["r²SCAN single point, 55 runs (9 atoms, 192 k-points): 14 to 20 s each on 4 vCPUs (AMD EPYC), summing to 15 min.", "r²SCAN single point, 297 runs: from 6 s (18 atoms, 96 k-points) to 37 s (36 atoms, 48 k-points) on 16 vCPUs, summing to 74 min.", "r²SCAN DFPT permittivity and Born charges with their ground state (9 atoms, 120 k-points, further k-points of its own for the field's response): 43 s on 16 vCPUs (AMD EPYC).", "phonopy, phonon spectrum and thermal properties from given force constants (9 atoms): 5 s on 4 vCPUs (AMD EPYC).", "phonopy, phonon spectrum and thermal properties from given force constants (9 atoms): 27 s on 1 vCPU (Intel Xeon).", "phonopy, phonon density of states from given force constants (9 atoms): 9 s on 1 vCPU (Intel Xeon).", "phonopy, phonon dispersion from given force constants (9 atoms): 1 s on 1 vCPU (Intel Xeon).", "Together these used 21 vCPU-hours."]}}